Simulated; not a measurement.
{"material": "amorphous Ti₀.₇Ba₀.₃O₁.₄₆N₀.₁₆ on GaN", "family": "amorphous insulators on GaN and silicon carbide", "design": {"channel": "GaN", "host": "Ti", "guest": "Ba", "share": 0.3, "nitrogen": 0.1}, "what": "one periodic stack of amorphous Ti₀.₇Ba₀.₃O₁.₄₆N₀.₁₆ and GaN(0001), with two interfaces", "formula": "Ba12Ga120Ti28H18N128O65", "method": "Quenched from the melt with the learned potential PET-MAD, and partly relaxed in r²SCAN with the channel's inner planes held. The barriers use this stack's line-up, HSE06 edges for the channel, and dielectric-dependent PBE0 edges for the vibrating glass. The channel is two mirrored halves, whose backs are capped with hydrogen and face each other across a gap.", "check_against_measurements": {"summary": "Barriers for holes were compared with 18 photoemission values from three groups, mostly of simple oxides on GaN. A change of insulator within one group's values was 0.63 eV off, against 1.03 eV for predicting no change, but among the metal oxides alone it was hardly better than predicting no change. Barriers for electrons failed the same check (1.6 eV off, no better than no change), and oxynitrides, the interface's own dipole and the other properties are unchecked.", "properties": {"barrier for holes": {"bar": "missed, with an error in a change of 0.63 eV, where 0.5 was allowed and predicting no change gives 1.03", "least_change_taken_as_resolved": "0.65 eV"}}, "failed": {"barrier for electrons": "an error in a change of 1.63 eV, against a bar of 0.50 and 1.60 for predicting no change"}}, "known_limit": "Against 12 measured cases on GaN and SiC, ten of this method's conduction edges were within about 0.8 eV, as often high as low. MgO's was about 3 eV too low, and that of an oxide of Al and Ti 1.5 eV too high. So a change in the barrier for electrons between insulators was no better than predicting none.", "caveats": ["By our own rule, a cell is partly crystallised if its cations' strongest Bragg peak is over half a perfect crystal's. Glassy ones have 0.15 to 0.4 of it, and some lie between.", "The hybrid's gaps of these glasses can miss those of real films by about 2 eV either way. Silica's is 9.9 eV against a measured 8.9 (Afanas'ev and Stesmans, 2000), and MgO's barriers on GaN are 2.3 eV for holes and 0.1 for electrons, against a measured 1.2 and 2.8 (Supardan and colleagues, 2019)."], "against_photoemission": "This very pair wasn't compared. In the check's TiO₂ on GaN, the insulator's conduction edge over the channel's valence edge is 0.53 eV above one group's measured value, and the barrier for holes is 0.34 eV above one group's measured value. Nitrogen moves the valence edge, and this design may miss by another amount.", "quench_ps": 13.8, "partly_crystallised": false, "strongest_bragg_peak_of_the_cations": 0.173, "barriers_ev": {"electrons": 1.399, "holes": 0.098}, "r2scan_gap_at_one_k_point_ev": 0.981, "largest_force_left_ev_angstrom": 0.279, "structure_from_learned_potential": {"lattice_angstrom": [[9.567, 5.524, 0.0], [-9.567, 5.524, 0.0], [0.0, 0.0, 47.675]], "sites_fractional": [["Ga", 0.0004, 0.5002, 0.5874], ["Ga", 0.1668, 0.8335, 0.5865], ["Ga", 0.9996, 0.9999, 0.5871], ["Ga", 0.1634, 0.3304, 0.5895], ["Ga", 0.3331, 0.6708, 0.587], ["Ga", 0.3296, 0.1635, 0.5868], ["Ga", 0.4949, 0.4997, 0.5885], ["Ga", 0.6666, 0.8343, 0.586], ["Ga", 0.5, 0.0014, 0.5866], ["Ga", 0.6643, 0.3335, 0.589], ["Ga", 0.8348, 0.6682, 0.59], ["Ga", 0.8339, 0.1647, 0.5905], ["N", 0.1654, 0.6669, 0.5738], ["N", 0.3325, 0.0, 0.5738], ["N", 0.1657, 0.1675, 0.5745], ["N", 0.3281, 0.4997, 0.5757], ["N", 0.5005, 0.8349, 0.5737], ["N", 0.4971, 0.3326, 0.575], ["N", 0.666, 0.664, 0.5759], ["N", 0.835, 0.0021, 0.5745], ["N", 0.67, 0.1689, 0.5761], ["N", 0.8315, 0.5, 0.5759], ["N", 0.9987, 0.8331, 0.5747], ["N", 0.9979, 0.3317, 0.5758], ["Ga", 0.1665, 0.6666, 0.5333], ["Ga", 0.3332, 0.0001, 0.5332], ["Ga", 0.1667, 0.1672, 0.5337], ["Ga", 0.3323, 0.4995, 0.5343], ["Ga", 0.4999, 0.8335, 0.5332], ["Ga", 0.4999, 0.3333, 0.5341], ["Ga", 0.6669, 0.6657, 0.5343], ["Ga", 0.834, 0.0012, 0.5338], ["Ga", 0.6681, 0.1675, 0.5345], ["Ga", 0.8329, 0.5002, 0.5345], ["Ga", 0.9994, 0.833, 0.5338], ["Ga", 0.9997, 0.3327, 0.5345], ["N", 0.0, 0.5, 0.5206], ["N", 0.1667, 0.8333, 0.5206], ["N", 0.0, 0.0, 0.5206], ["N", 0.1667, 0.3333, 0.5206], ["N", 0.3333, 0.6667, 0.5206], ["N", 0.3333, 0.1667, 0.5206], ["N", 0.5, 0.5, 0.5206], ["N", 0.6667, 0.8333, 0.5206], ["N", 0.5, 0.0, 0.5206], ["N", 0.6667, 0.3333, 0.5206], ["N", 0.8333, 0.6667, 0.5206], ["N", 0.8333, 0.1667, 0.5206], ["Ga", 0.0, 0.5, 0.4796], ["Ga", 0.1667, 0.8333, 0.4796], ["Ga", 0.0, 0.0, 0.4796], ["Ga", 0.1667, 0.3333, 0.4796], ["Ga", 0.3333, 0.6667, 0.4796], ["Ga", 0.3333, 0.1667, 0.4796], ["Ga", 0.5, 0.5, 0.4796], ["Ga", 0.6667, 0.8333, 0.4796], ["Ga", 0.5, 0.0, 0.4796], ["Ga", 0.6667, 0.3333, 0.4796], ["Ga", 0.8333, 0.6667, 0.4796], ["Ga", 0.8333, 0.1667, 0.4796], ["N", 0.1667, 0.6667, 0.4661], ["N", 0.3333, 1.0, 0.4661], ["N", 0.1667, 0.1667, 0.4661], ["N", 0.3333, 0.5, 0.4661], ["N", 0.5, 0.8333, 0.4661], ["N", 0.5, 0.3333, 0.4661], ["N", 0.6667, 0.6667, 0.4661], ["N", 0.8333, 1.0, 0.4661], ["N", 0.6667, 0.1667, 0.4661], ["N", 0.8333, 0.5, 0.4661], ["N", 0.0, 0.8333, 0.4661], ["N", 1.0, 0.3333, 0.4661], ["Ga", 0.1667, 0.6667, 0.4251], ["Ga", 0.3333, 1.0, 0.4251], ["Ga", 0.1667, 0.1667, 0.4251], ["Ga", 0.3333, 0.5, 0.4251], ["Ga", 0.5, 0.8333, 0.4251], ["Ga", 0.5, 0.3333, 0.4251], ["Ga", 0.6667, 0.6667, 0.4251], ["Ga", 0.8333, 1.0, 0.4251], ["Ga", 0.6667, 0.1667, 0.4251], ["Ga", 0.8333, 0.5, 0.4251], ["Ga", 0.0, 0.8333, 0.4251], ["Ga", 1.0, 0.3333, 0.4251], ["N", 0.0, 0.5, 0.4117], ["N", 0.1667, 0.8333, 0.4117], ["N", 0.0, 0.0, 0.4117], ["N", 0.1667, 0.3333, 0.4117], ["N", 0.3333, 0.6667, 0.4117], ["N", 0.3333, 0.1667, 0.4117], ["N", 0.5, 0.5, 0.4117], ["N", 0.6667, 0.8333, 0.4117], ["N", 0.5, 0.0, 0.4117], ["N", 0.6667, 0.3333, 0.4117], ["N", 0.8333, 0.6667, 0.4117], ["N", 0.8333, 0.1667, 0.4117], ["Ga", 0.0, 0.5, 0.3706], ["Ga", 0.1667, 0.8333, 0.3706], ["Ga", 0.0, 0.0, 0.3706], ["Ga", 0.1667, 0.3333, 0.3706], ["Ga", 0.3333, 0.6667, 0.3706], ["Ga", 0.3333, 0.1667, 0.3706], ["Ga", 0.5, 0.5, 0.3706], ["Ga", 0.6667, 0.8333, 0.3706], ["Ga", 0.5, 0.0, 0.3706], ["Ga", 0.6667, 0.3333, 0.3706], ["Ga", 0.8333, 0.6667, 0.3706], ["Ga", 0.8333, 0.1667, 0.3706], ["N", 0.1667, 0.6667, 0.3572], ["N", 0.3333, 1.0, 0.3572], ["N", 0.1667, 0.1667, 0.3572], ["N", 0.3333, 0.5, 0.3572], ["N", 0.5, 0.8333, 0.3572], ["N", 0.5, 0.3333, 0.3572], ["N", 0.6667, 0.6667, 0.3572], ["N", 0.8333, 1.0, 0.3572], ["N", 0.6667, 0.1667, 0.3572], ["N", 0.8333, 0.5, 0.3572], ["N", 0.0, 0.8333, 0.3572], ["N", 1.0, 0.3333, 0.3572], ["H", 0.3333, 1.0, 0.3358], ["H", 0.1667, 0.1667, 0.3358], ["H", 0.3333, 0.5, 0.3358], ["H", 0.5, 0.8333, 0.3358], ["H", 0.6667, 0.6667, 0.3358], ["H", 0.6667, 0.1667, 0.3358], ["H", 0.8333, 0.5, 0.3358], ["H", 0.0, 0.8333, 0.3358], ["H", 1.0, 0.3333, 0.3358], ["Ga", 0.0007, 0.5014, 0.0071], ["Ga", 0.162, 0.836, 0.9993], ["Ga", 0.998, 0.0002, 0.9999], ["Ga", 0.1678, 0.3327, 0.0075], ["Ga", 0.3289, 0.6685, 0.9971], ["Ga", 0.3378, 0.1701, 0.9974], ["Ga", 0.5, 0.5027, 0.9989], ["Ga", 0.6653, 0.8324, 0.9999], ["Ga", 0.4987, 0.9991, 0.0], ["Ga", 0.6631, 0.3312, 0.9996], ["Ga", 0.8302, 0.6682, 0.001], ["Ga", 0.8258, 0.1577, 0.9971], ["N", 0.1636, 0.6698, 0.0144], ["N", 0.3321, 0.002, 0.0127], ["N", 0.1685, 0.1656, 0.0132], ["N", 0.332, 0.5032, 0.0133], ["N", 0.4978, 0.8317, 0.0128], ["N", 0.5002, 0.3356, 0.0134], ["N", 0.6637, 0.6664, 0.0144], ["N", 0.8326, 1.0, 0.0138], ["N", 0.6661, 0.1667, 0.0132], ["N", 0.8312, 0.4979, 0.0131], ["N", 0.9974, 0.835, 0.0137], ["N", 0.9962, 0.3295, 0.0122], ["Ga", 0.1688, 0.6695, 0.0552], ["Ga", 0.3337, 0.0007, 0.0538], ["Ga", 0.1675, 0.164, 0.055], ["Ga", 0.3362, 0.5033, 0.0548], ["Ga", 0.5002, 0.8334, 0.0539], ["Ga", 0.4997, 0.3335, 0.054], ["Ga", 0.666, 0.667, 0.0546], ["Ga", 0.8329, 0.9995, 0.0543], ["Ga", 0.6664, 0.1664, 0.0541], ["Ga", 0.8308, 0.4996, 0.0551], ["Ga", 0.0001, 0.8336, 0.0545], ["Ga", 0.9975, 0.3309, 0.0557], ["N", 0.0, 0.5, 0.0679], ["N", 0.1667, 0.8333, 0.0679], ["N", 0.0, 0.0, 0.0679], ["N", 0.1667, 0.3333, 0.0679], ["N", 0.3333, 0.6667, 0.0679], ["N", 0.3333, 0.1667, 0.0679], ["N", 0.5, 0.5, 0.0679], ["N", 0.6667, 0.8333, 0.0679], ["N", 0.5, 0.0, 0.0679], ["N", 0.6667, 0.3333, 0.0679], ["N", 0.8333, 0.6667, 0.0679], ["N", 0.8333, 0.1667, 0.0679], ["Ga", 0.0, 0.5, 0.109], ["Ga", 0.1667, 0.8333, 0.109], ["Ga", 0.0, 0.0, 0.109], ["Ga", 0.1667, 0.3333, 0.109], ["Ga", 0.3333, 0.6667, 0.109], ["Ga", 0.3333, 0.1667, 0.109], ["Ga", 0.5, 0.5, 0.109], ["Ga", 0.6667, 0.8333, 0.109], ["Ga", 0.5, 0.0, 0.109], ["Ga", 0.6667, 0.3333, 0.109], ["Ga", 0.8333, 0.6667, 0.109], ["Ga", 0.8333, 0.1667, 0.109], ["N", 0.1667, 0.6667, 0.1224], ["N", 0.3333, 1.0, 0.1224], ["N", 0.1667, 0.1667, 0.1224], ["N", 0.3333, 0.5, 0.1224], ["N", 0.5, 0.8333, 0.1224], ["N", 0.5, 0.3333, 0.1224], ["N", 0.6667, 0.6667, 0.1224], ["N", 0.8333, 1.0, 0.1224], ["N", 0.6667, 0.1667, 0.1224], ["N", 0.8333, 0.5, 0.1224], ["N", 0.0, 0.8333, 0.1224], ["N", 1.0, 0.3333, 0.1224], ["Ga", 0.1667, 0.6667, 0.1634], ["Ga", 0.3333, 1.0, 0.1634], ["Ga", 0.1667, 0.1667, 0.1634], ["Ga", 0.3333, 0.5, 0.1634], ["Ga", 0.5, 0.8333, 0.1634], ["Ga", 0.5, 0.3333, 0.1634], ["Ga", 0.6667, 0.6667, 0.1634], ["Ga", 0.8333, 1.0, 0.1634], ["Ga", 0.6667, 0.1667, 0.1634], ["Ga", 0.8333, 0.5, 0.1634], ["Ga", 0.0, 0.8333, 0.1634], ["Ga", 1.0, 0.3333, 0.1634], ["N", 0.0, 0.5, 0.1769], ["N", 0.1667, 0.8333, 0.1769], ["N", 0.0, 0.0, 0.1769], ["N", 0.1667, 0.3333, 0.1769], ["N", 0.3333, 0.6667, 0.1769], ["N", 0.3333, 0.1667, 0.1769], ["N", 0.5, 0.5, 0.1769], ["N", 0.6667, 0.8333, 0.1769], ["N", 0.5, 0.0, 0.1769], ["N", 0.6667, 0.3333, 0.1769], ["N", 0.8333, 0.6667, 0.1769], ["N", 0.8333, 0.1667, 0.1769], ["Ga", 0.0, 0.5, 0.2179], ["Ga", 0.1667, 0.8333, 0.2179], ["Ga", 0.0, 0.0, 0.2179], ["Ga", 0.1667, 0.3333, 0.2179], ["Ga", 0.3333, 0.6667, 0.2179], ["Ga", 0.3333, 0.1667, 0.2179], ["Ga", 0.5, 0.5, 0.2179], ["Ga", 0.6667, 0.8333, 0.2179], ["Ga", 0.5, 0.0, 0.2179], ["Ga", 0.6667, 0.3333, 0.2179], ["Ga", 0.8333, 0.6667, 0.2179], ["Ga", 0.8333, 0.1667, 0.2179], ["N", 0.1667, 0.6667, 0.2313], ["N", 0.3333, 1.0, 0.2313], ["N", 0.1667, 0.1667, 0.2313], ["N", 0.3333, 0.5, 0.2313], ["N", 0.5, 0.8333, 0.2313], ["N", 0.5, 0.3333, 0.2313], ["N", 0.6667, 0.6667, 0.2313], ["N", 0.8333, 1.0, 0.2313], ["N", 0.6667, 0.1667, 0.2313], ["N", 0.8333, 0.5, 0.2313], ["N", 0.0, 0.8333, 0.2313], ["N", 1.0, 0.3333, 0.2313], ["H", 0.3333, 1.0, 0.2527], ["H", 0.1667, 0.1667, 0.2527], ["H", 0.3333, 0.5, 0.2527], ["H", 0.5, 0.8333, 0.2527], ["H", 0.6667, 0.6667, 0.2527], ["H", 0.6667, 0.1667, 0.2527], ["H", 0.8333, 0.5, 0.2527], ["H", 0.0, 0.8333, 0.2527], ["H", 1.0, 0.3333, 0.2527], ["O", 0.4803, 0.3212, 0.6769], ["N", 0.5579, 0.3567, 0.8077], ["O", 0.6331, 0.327, 0.6275], ["O", 0.3408, 0.7026, 0.6252], ["O", 0.2762, 0.8, 0.7237], ["N", 0.2891, 0.6724, 0.9599], ["Ti", 0.4761, 0.3258, 0.6408], ["Ti", 0.6589, 0.1569, 0.9436], ["O", 0.1711, 0.5455, 0.7704], ["Ti", 0.3684, 0.8527, 0.646], ["O", 0.0811, 0.5053, 0.7177], ["N", 0.5059, 0.5111, 0.9598], ["Ba", 0.6852, 0.3341, 0.8577], ["O", 0.8489, 0.1537, 0.63], ["N", 0.8334, 0.8274, 0.9181], ["N", 0.0354, 0.8355, 0.6716], ["O", 0.5483, 0.6562, 0.9057], ["Ti", 0.512, 0.367, 0.9423], ["O", 0.2852, 0.618, 0.8672], ["Ti", 0.5127, 0.4807, 0.7884], ["Ti", 0.8281, 0.7986, 0.878], ["O", 0.5467, 0.046, 0.7231], ["O", 0.4104, 0.1479, 0.756], ["Ba", 0.1792, 0.0414, 0.9177], ["Ti", 0.409, 0.9635, 0.7553], ["Ti", 0.2005, 0.8566, 0.6953], ["O", 0.7303, 0.5985, 0.8691], ["Ti", 0.5536, 0.2321, 0.7812], ["O", 0.1476, 0.9495, 0.7215], ["O", 0.132, 0.3185, 0.876], ["Ba", 0.9767, 0.0864, 0.8392], ["O", 0.3558, 0.2022, 0.9595], ["O", 0.9913, 0.4207, 0.9125], ["O", 0.1915, 0.4486, 0.819], ["O", 0.4951, 0.0042, 0.9603], ["O", 0.5526, 0.6697, 0.7926], ["N", 0.5661, 0.0573, 0.7789], ["O", 0.9472, 0.9683, 0.7373], ["O", 0.1257, 0.1018, 0.6758], ["Ti", 0.0336, 0.6617, 0.6472], ["Ti", 0.2658, 0.4633, 0.8538], ["Ba", 0.6312, 0.7389, 0.736], ["O", 0.1891, 0.7056, 0.6703], ["O", 0.4707, 0.8457, 0.8241], ["O", 0.7548, 0.9442, 0.7841], ["Ti", 0.6952, 0.68, 0.9405], ["O", 0.9889, 0.2235, 0.7916], ["Ba", 0.2031, 0.7018, 0.8152], ["O", 0.0214, 0.2752, 0.6811], ["O", 0.0055, 0.0296, 0.9616], ["O", 0.9314, 0.111, 0.9094], ["O", 0.3217, 0.9838, 0.6712], ["O", 0.6801, 0.8508, 0.6238], ["Ti", 0.8206, 0.6856, 0.6675], ["Ti", 0.9224, 0.0644, 0.7692], ["O", 0.8055, 0.2929, 0.713], ["Ti", 0.5566, 0.5191, 0.8881], ["Ti", 0.6678, 0.8484, 0.6597], ["O", 0.0085, 0.8925, 0.8693], ["Ba", 0.5195, 0.8662, 0.879], ["O", 0.1109, 0.3002, 0.7421], ["O", 0.8474, 0.1289, 0.7395], ["O", 0.4266, 0.7899, 0.7632], ["O", 0.8383, 0.7506, 0.7054], ["O", 0.2397, 0.896, 0.7761], ["O", 0.461, 0.4713, 0.6268], ["Ba", 0.3363, 0.2876, 0.7254], ["O", 0.3649, 0.5797, 0.7191], ["Ti", 0.5553, 0.8449, 0.7935], ["O", 0.5116, 0.8621, 0.6695], ["Ti", 0.9779, 0.9386, 0.7007], ["O", 0.3221, 0.3741, 0.7797], ["N", 0.8001, 0.1282, 0.9583], ["O", 0.6739, 0.5096, 0.9199], ["Ti", 0.9855, 0.3107, 0.7167], ["O", 0.871, 0.6863, 0.6286], ["Ba", 0.8463, 0.5358, 0.7328], ["O", 0.7559, 0.888, 0.8604], ["O", 0.8225, 0.6607, 0.9631], ["O", 0.7205, 0.3174, 0.7624], ["O", 0.6908, 0.8312, 0.9614], ["O", 0.0227, 0.0151, 0.6264], ["Ti", 0.3171, 0.8446, 0.9461], ["O", 0.9578, 0.7378, 0.7671], ["Ti", 0.2548, 0.6281, 0.7362], ["Ti", 0.8559, 0.9955, 0.9403], ["O", 0.8455, 0.9702, 0.6761], ["O", 0.0496, 0.0183, 0.7867], ["O", 0.4342, 0.469, 0.8575], ["O", 0.8702, 0.5571, 0.6732], ["O", 0.1725, 0.8382, 0.6258], ["Ti", 0.1591, 0.378, 0.7813], ["O", 0.3199, 0.155, 0.6267], ["O", 0.6508, 0.3133, 0.9602], ["O", 0.6427, 0.6783, 0.669], ["O", 0.4224, 0.3431, 0.9077], ["N", 0.2849, 0.842, 0.9102], ["Ti", 0.6997, 0.1583, 0.7437], ["O", 0.1597, 0.8526, 0.961], ["O", 0.8571, 0.2527, 0.8606], ["O", 0.5796, 0.4914, 0.7536], ["O", 0.6505, 0.1502, 0.9072], ["Ba", 0.9796, 0.6413, 0.9229], ["Ti", 0.0843, 0.9071, 0.7625], ["Ti", 0.9955, 0.1622, 0.6493], ["O", 0.0218, 0.5259, 0.6259], ["Ba", 0.2774, 0.5084, 0.923], ["O", 0.483, 0.999, 0.625], ["Ti", 0.1582, 0.0051, 0.6482], ["Ba", 0.6431, 0.173, 0.6705], ["O", 0.1358, 0.3, 0.6285], ["Ti", 0.9547, 0.2739, 0.8915], ["Ba", 0.2824, 0.5138, 0.6642]]}, "structure_after_r2scan": {"lattice_angstrom": [[9.567, 5.524, 0.0], [-9.567, 5.524, 0.0], [0.0, 0.0, 47.675]], "sites_fractional": [["Ga", 0.0034, 0.4998, 0.5879], ["Ga", 0.1701, 0.8333, 0.5868], ["Ga", 0.0031, 0.9993, 0.5879], ["Ga", 0.1666, 0.3304, 0.59], ["Ga", 0.3359, 0.6703, 0.5877], ["Ga", 0.3325, 0.1635, 0.5872], ["Ga", 0.4973, 0.4995, 0.5891], ["Ga", 0.6693, 0.8339, 0.587], ["Ga", 0.5036, 0.0014, 0.5871], ["Ga", 0.667, 0.3337, 0.5893], ["Ga", 0.8385, 0.6683, 0.5908], ["Ga", 0.8374, 0.1642, 0.5909], ["N", 0.1685, 0.6668, 0.574], ["N", 0.3361, 0.0003, 0.574], ["N", 0.1684, 0.1673, 0.5747], ["N", 0.3308, 0.4996, 0.5758], ["N", 0.5036, 0.8347, 0.574], ["N", 0.4998, 0.3328, 0.5751], ["N", 0.6689, 0.6639, 0.5763], ["N", 0.8379, 0.0013, 0.575], ["N", 0.6734, 0.1692, 0.5762], ["N", 0.8346, 0.5002, 0.5761], ["N", 0.0017, 0.8329, 0.5749], ["N", 0.0008, 0.3313, 0.576], ["Ga", 0.1669, 0.6666, 0.5336], ["Ga", 0.3336, 0.0002, 0.5335], ["Ga", 0.1669, 0.1672, 0.534], ["Ga", 0.3325, 0.4995, 0.5345], ["Ga", 0.5003, 0.8335, 0.5336], ["Ga", 0.5001, 0.3334, 0.5343], ["Ga", 0.6673, 0.6658, 0.5347], ["Ga", 0.8343, 0.0011, 0.5342], ["Ga", 0.6685, 0.1676, 0.5347], ["Ga", 0.8333, 0.5004, 0.5348], ["Ga", 0.9996, 0.833, 0.5342], ["Ga", 0.0, 0.3326, 0.5347], ["N", 0.0, 0.5, 0.5206], ["N", 0.1667, 0.8333, 0.5206], ["N", 0.0, 0.0, 0.5206], ["N", 0.1667, 0.3333, 0.5206], ["N", 0.3333, 0.6667, 0.5206], ["N", 0.3333, 0.1667, 0.5206], ["N", 0.5, 0.5, 0.5206], ["N", 0.6667, 0.8333, 0.5206], ["N", 0.5, 0.0, 0.5206], ["N", 0.6667, 0.3333, 0.5206], ["N", 0.8333, 0.6667, 0.5206], ["N", 0.8333, 0.1667, 0.5206], ["Ga", 0.0, 0.5, 0.4796], ["Ga", 0.1667, 0.8333, 0.4796], ["Ga", 0.0, 0.0, 0.4796], ["Ga", 0.1667, 0.3333, 0.4796], ["Ga", 0.3333, 0.6667, 0.4796], ["Ga", 0.3333, 0.1667, 0.4796], ["Ga", 0.5, 0.5, 0.4796], ["Ga", 0.6667, 0.8333, 0.4796], ["Ga", 0.5, 0.0, 0.4796], ["Ga", 0.6667, 0.3333, 0.4796], ["Ga", 0.8333, 0.6667, 0.4796], ["Ga", 0.8333, 0.1667, 0.4796], ["N", 0.1667, 0.6667, 0.4661], ["N", 0.3333, 1.0, 0.4661], ["N", 0.1667, 0.1667, 0.4661], ["N", 0.3333, 0.5, 0.4661], ["N", 0.5, 0.8333, 0.4661], ["N", 0.5, 0.3333, 0.4661], ["N", 0.6667, 0.6667, 0.4661], ["N", 0.8333, 1.0, 0.4661], ["N", 0.6667, 0.1667, 0.4661], ["N", 0.8333, 0.5, 0.4661], ["N", 0.0, 0.8333, 0.4661], ["N", 1.0, 0.3333, 0.4661], ["Ga", 0.1667, 0.6667, 0.4251], ["Ga", 0.3333, 1.0, 0.4251], ["Ga", 0.1667, 0.1667, 0.4251], ["Ga", 0.3333, 0.5, 0.4251], ["Ga", 0.5, 0.8333, 0.4251], ["Ga", 0.5, 0.3333, 0.4251], ["Ga", 0.6667, 0.6667, 0.4251], ["Ga", 0.8333, 1.0, 0.4251], ["Ga", 0.6667, 0.1667, 0.4251], ["Ga", 0.8333, 0.5, 0.4251], ["Ga", 0.0, 0.8333, 0.4251], ["Ga", 1.0, 0.3333, 0.4251], ["N", 0.0, 0.5, 0.4117], ["N", 0.1667, 0.8333, 0.4117], ["N", 0.0, 0.0, 0.4117], ["N", 0.1667, 0.3333, 0.4117], ["N", 0.3333, 0.6667, 0.4117], ["N", 0.3333, 0.1667, 0.4117], ["N", 0.5, 0.5, 0.4117], ["N", 0.6667, 0.8333, 0.4117], ["N", 0.5, 0.0, 0.4117], ["N", 0.6667, 0.3333, 0.4117], ["N", 0.8333, 0.6667, 0.4117], ["N", 0.8333, 0.1667, 0.4117], ["Ga", 0.0, 0.5, 0.3706], ["Ga", 0.1667, 0.8333, 0.3706], ["Ga", 0.0, 0.0, 0.3706], ["Ga", 0.1667, 0.3333, 0.3706], ["Ga", 0.3333, 0.6667, 0.3706], ["Ga", 0.3333, 0.1667, 0.3706], ["Ga", 0.5, 0.5, 0.3706], ["Ga", 0.6667, 0.8333, 0.3706], ["Ga", 0.5, 0.0, 0.3706], ["Ga", 0.6667, 0.3333, 0.3706], ["Ga", 0.8333, 0.6667, 0.3706], ["Ga", 0.8333, 0.1667, 0.3706], ["N", 0.1667, 0.6667, 0.3572], ["N", 0.3333, 1.0, 0.3572], ["N", 0.1667, 0.1667, 0.3572], ["N", 0.3333, 0.5, 0.3572], ["N", 0.5, 0.8333, 0.3572], ["N", 0.5, 0.3333, 0.3572], ["N", 0.6667, 0.6667, 0.3572], ["N", 0.8333, 1.0, 0.3572], ["N", 0.6667, 0.1667, 0.3572], ["N", 0.8333, 0.5, 0.3572], ["N", 0.0, 0.8333, 0.3572], ["N", 1.0, 0.3333, 0.3572], ["H", 0.3333, 1.0, 0.3358], ["H", 0.1667, 0.1667, 0.3358], ["H", 0.3333, 0.5, 0.3358], ["H", 0.5, 0.8333, 0.3358], ["H", 0.6667, 0.6667, 0.3358], ["H", 0.6667, 0.1667, 0.3358], ["H", 0.8333, 0.5, 0.3358], ["H", 0.0, 0.8333, 0.3358], ["H", 1.0, 0.3333, 0.3358], ["Ga", 0.0029, 0.5031, 0.0058], ["Ga", 0.1618, 0.836, 0.9993], ["Ga", 0.9977, 0.9995, 0.9999], ["Ga", 0.1681, 0.3335, 0.0064], ["Ga", 0.3269, 0.6676, 0.9969], ["Ga", 0.3374, 0.1701, 0.9969], ["Ga", 0.5004, 0.5024, 0.9979], ["Ga", 0.6656, 0.8314, 0.9996], ["Ga", 0.4972, 0.9979, 0.0003], ["Ga", 0.6628, 0.3309, 0.9991], ["Ga", 0.8309, 0.6676, 0.0], ["Ga", 0.8242, 0.1556, 0.9965], ["N", 0.1638, 0.671, 0.0148], ["N", 0.3318, 0.0024, 0.0129], ["N", 0.1684, 0.1661, 0.013], ["N", 0.3328, 0.5029, 0.013], ["N", 0.4981, 0.8311, 0.0127], ["N", 0.5001, 0.3354, 0.0131], ["N", 0.6644, 0.6655, 0.014], ["N", 0.8322, 0.9994, 0.0137], ["N", 0.6656, 0.1662, 0.013], ["N", 0.8316, 0.4975, 0.0127], ["N", 0.9967, 0.8341, 0.0136], ["N", 0.9957, 0.3292, 0.0118], ["Ga", 0.1684, 0.6694, 0.0551], ["Ga", 0.3335, 0.0009, 0.0537], ["Ga", 0.1676, 0.1644, 0.0546], ["Ga", 0.3361, 0.503, 0.0544], ["Ga", 0.5003, 0.8332, 0.0537], ["Ga", 0.4997, 0.3336, 0.0537], ["Ga", 0.666, 0.6667, 0.0542], ["Ga", 0.8326, 0.9994, 0.054], ["Ga", 0.6663, 0.1664, 0.0538], ["Ga", 0.8311, 0.4996, 0.0546], ["Ga", 0.9997, 0.8333, 0.0542], ["Ga", 0.9974, 0.3309, 0.0551], ["N", 0.0, 0.5, 0.0679], ["N", 0.1667, 0.8333, 0.0679], ["N", 0.0, 0.0, 0.0679], ["N", 0.1667, 0.3333, 0.0679], ["N", 0.3333, 0.6667, 0.0679], ["N", 0.3333, 0.1667, 0.0679], ["N", 0.5, 0.5, 0.0679], ["N", 0.6667, 0.8333, 0.0679], ["N", 0.5, 0.0, 0.0679], ["N", 0.6667, 0.3333, 0.0679], ["N", 0.8333, 0.6667, 0.0679], ["N", 0.8333, 0.1667, 0.0679], ["Ga", 0.0, 0.5, 0.109], ["Ga", 0.1667, 0.8333, 0.109], ["Ga", 0.0, 0.0, 0.109], ["Ga", 0.1667, 0.3333, 0.109], ["Ga", 0.3333, 0.6667, 0.109], ["Ga", 0.3333, 0.1667, 0.109], ["Ga", 0.5, 0.5, 0.109], ["Ga", 0.6667, 0.8333, 0.109], ["Ga", 0.5, 0.0, 0.109], ["Ga", 0.6667, 0.3333, 0.109], ["Ga", 0.8333, 0.6667, 0.109], ["Ga", 0.8333, 0.1667, 0.109], ["N", 0.1667, 0.6667, 0.1224], ["N", 0.3333, 1.0, 0.1224], ["N", 0.1667, 0.1667, 0.1224], ["N", 0.3333, 0.5, 0.1224], ["N", 0.5, 0.8333, 0.1224], ["N", 0.5, 0.3333, 0.1224], ["N", 0.6667, 0.6667, 0.1224], ["N", 0.8333, 1.0, 0.1224], ["N", 0.6667, 0.1667, 0.1224], ["N", 0.8333, 0.5, 0.1224], ["N", 0.0, 0.8333, 0.1224], ["N", 1.0, 0.3333, 0.1224], ["Ga", 0.1667, 0.6667, 0.1634], ["Ga", 0.3333, 1.0, 0.1634], ["Ga", 0.1667, 0.1667, 0.1634], ["Ga", 0.3333, 0.5, 0.1634], ["Ga", 0.5, 0.8333, 0.1634], ["Ga", 0.5, 0.3333, 0.1634], ["Ga", 0.6667, 0.6667, 0.1634], ["Ga", 0.8333, 1.0, 0.1634], ["Ga", 0.6667, 0.1667, 0.1634], ["Ga", 0.8333, 0.5, 0.1634], ["Ga", 0.0, 0.8333, 0.1634], ["Ga", 1.0, 0.3333, 0.1634], ["N", 0.0, 0.5, 0.1769], ["N", 0.1667, 0.8333, 0.1769], ["N", 0.0, 0.0, 0.1769], ["N", 0.1667, 0.3333, 0.1769], ["N", 0.3333, 0.6667, 0.1769], ["N", 0.3333, 0.1667, 0.1769], ["N", 0.5, 0.5, 0.1769], ["N", 0.6667, 0.8333, 0.1769], ["N", 0.5, 0.0, 0.1769], ["N", 0.6667, 0.3333, 0.1769], ["N", 0.8333, 0.6667, 0.1769], ["N", 0.8333, 0.1667, 0.1769], ["Ga", 0.0, 0.5, 0.2179], ["Ga", 0.1667, 0.8333, 0.2179], ["Ga", 0.0, 0.0, 0.2179], ["Ga", 0.1667, 0.3333, 0.2179], ["Ga", 0.3333, 0.6667, 0.2179], ["Ga", 0.3333, 0.1667, 0.2179], ["Ga", 0.5, 0.5, 0.2179], ["Ga", 0.6667, 0.8333, 0.2179], ["Ga", 0.5, 0.0, 0.2179], ["Ga", 0.6667, 0.3333, 0.2179], ["Ga", 0.8333, 0.6667, 0.2179], ["Ga", 0.8333, 0.1667, 0.2179], ["N", 0.1667, 0.6667, 0.2313], ["N", 0.3333, 1.0, 0.2313], ["N", 0.1667, 0.1667, 0.2313], ["N", 0.3333, 0.5, 0.2313], ["N", 0.5, 0.8333, 0.2313], ["N", 0.5, 0.3333, 0.2313], ["N", 0.6667, 0.6667, 0.2313], ["N", 0.8333, 1.0, 0.2313], ["N", 0.6667, 0.1667, 0.2313], ["N", 0.8333, 0.5, 0.2313], ["N", 0.0, 0.8333, 0.2313], ["N", 1.0, 0.3333, 0.2313], ["H", 0.3333, 1.0, 0.2527], ["H", 0.1667, 0.1667, 0.2527], ["H", 0.3333, 0.5, 0.2527], ["H", 0.5, 0.8333, 0.2527], ["H", 0.6667, 0.6667, 0.2527], ["H", 0.6667, 0.1667, 0.2527], ["H", 0.8333, 0.5, 0.2527], ["H", 0.0, 0.8333, 0.2527], ["H", 1.0, 0.3333, 0.2527], ["O", 0.4827, 0.3207, 0.6775], ["N", 0.5654, 0.3449, 0.8151], ["O", 0.6384, 0.3291, 0.6277], ["O", 0.3476, 0.6994, 0.6258], ["O", 0.2971, 0.7992, 0.7236], ["N", 0.2774, 0.6597, 0.9601], ["Ti", 0.4801, 0.3254, 0.6413], ["Ti", 0.6514, 0.1507, 0.9439], ["O", 0.1892, 0.5511, 0.7696], ["Ti", 0.3838, 0.853, 0.6466], ["O", 0.1276, 0.4958, 0.716], ["N", 0.5053, 0.5084, 0.9586], ["Ba", 0.6951, 0.3136, 0.8612], ["O", 0.8581, 0.1529, 0.6301], ["N", 0.8249, 0.823, 0.9173], ["N", 0.0485, 0.8318, 0.6719], ["O", 0.5437, 0.6446, 0.9018], ["Ti", 0.5077, 0.3631, 0.9406], ["O", 0.2976, 0.6149, 0.8683], ["Ti", 0.4942, 0.4617, 0.8054], ["Ti", 0.8231, 0.786, 0.8773], ["O", 0.5554, 0.0859, 0.7232], ["O", 0.4037, 0.1624, 0.7586], ["Ba", 0.1768, 0.0362, 0.917], ["Ti", 0.4293, 0.0081, 0.7556], ["Ti", 0.2196, 0.8559, 0.6958], ["O", 0.729, 0.5867, 0.8682], ["Ti", 0.5725, 0.2873, 0.7791], ["O", 0.1511, 0.9364, 0.722], ["O", 0.1424, 0.3159, 0.874], ["Ba", 0.9799, 0.0719, 0.8383], ["O", 0.3548, 0.2003, 0.9589], ["O", 0.9828, 0.4136, 0.9082], ["O", 0.1631, 0.4652, 0.821], ["O", 0.4907, 0.9986, 0.961], ["O", 0.5646, 0.6616, 0.8012], ["N", 0.5874, 0.1029, 0.7765], ["O", 0.9601, 0.98, 0.7367], ["O", 0.1366, 0.0961, 0.6765], ["Ti", 0.0452, 0.6631, 0.6472], ["Ti", 0.2643, 0.4642, 0.8511], ["Ba", 0.681, 0.7118, 0.7476], ["O", 0.1996, 0.7051, 0.6708], ["O", 0.4837, 0.8555, 0.8247], ["O", 0.7663, 0.9417, 0.7844], ["Ti", 0.6969, 0.6738, 0.9401], ["O", 0.9832, 0.2251, 0.7945], ["Ba", 0.2172, 0.7221, 0.8133], ["O", 0.0331, 0.2612, 0.6819], ["O", 0.0037, 0.0231, 0.9617], ["O", 0.9511, 0.1124, 0.9108], ["O", 0.3347, 0.9842, 0.6711], ["O", 0.6851, 0.8478, 0.6247], ["Ti", 0.8334, 0.6841, 0.6685], ["Ti", 0.9344, 0.079, 0.7691], ["O", 0.8415, 0.3142, 0.712], ["Ti", 0.5521, 0.5086, 0.8848], ["Ti", 0.6755, 0.8398, 0.6609], ["O", 0.0054, 0.8758, 0.8704], ["Ba", 0.525, 0.8642, 0.8787], ["O", 0.1141, 0.2854, 0.7475], ["O", 0.8501, 0.14, 0.7415], ["O", 0.4539, 0.7901, 0.7659], ["O", 0.8527, 0.7459, 0.7069], ["O", 0.2444, 0.8988, 0.7746], ["O", 0.4626, 0.4694, 0.6271], ["Ba", 0.3482, 0.304, 0.7271], ["O", 0.4115, 0.5853, 0.7246], ["Ti", 0.5726, 0.8307, 0.7967], ["O", 0.5196, 0.8572, 0.6705], ["Ti", 0.9892, 0.9357, 0.7012], ["O", 0.3049, 0.3624, 0.795], ["N", 0.7955, 0.1228, 0.9576], ["O", 0.6692, 0.5034, 0.9187], ["Ti", 0.0046, 0.3079, 0.7173], ["O", 0.8806, 0.6859, 0.629], ["Ba", 0.9377, 0.5675, 0.7305], ["O", 0.7556, 0.8757, 0.8583], ["O", 0.8248, 0.6553, 0.9622], ["O", 0.741, 0.3618, 0.7585], ["O", 0.6924, 0.8253, 0.9615], ["O", 0.0324, 0.0137, 0.6268], ["Ti", 0.3126, 0.8379, 0.9464], ["O", 0.9522, 0.7479, 0.7675], ["Ti", 0.3112, 0.6499, 0.7403], ["Ti", 0.8564, 0.9918, 0.9403], ["O", 0.8554, 0.9595, 0.6755], ["O", 0.0611, 0.0305, 0.7864], ["O", 0.4399, 0.4698, 0.8498], ["O", 0.8821, 0.5536, 0.6734], ["O", 0.1817, 0.8377, 0.6258], ["Ti", 0.1549, 0.3777, 0.785], ["O", 0.3279, 0.1545, 0.6268], ["O", 0.6464, 0.3091, 0.9599], ["O", 0.6551, 0.6705, 0.6686], ["O", 0.4178, 0.3396, 0.9056], ["N", 0.2792, 0.832, 0.9106], ["Ti", 0.7135, 0.1893, 0.7446], ["O", 0.1587, 0.8517, 0.9611], ["O", 0.8521, 0.2145, 0.8615], ["O", 0.5466, 0.4467, 0.7679], ["O", 0.6335, 0.1391, 0.9076], ["Ba", 0.9854, 0.642, 0.9203], ["Ti", 0.0911, 0.9151, 0.7626], ["Ti", 0.0048, 0.157, 0.6489], ["O", 0.0283, 0.5236, 0.6261], ["Ba", 0.2785, 0.508, 0.9215], ["O", 0.4968, 0.9994, 0.6255], ["Ti", 0.1698, 0.0013, 0.6491], ["Ba", 0.6666, 0.1892, 0.6707], ["O", 0.144, 0.3003, 0.6288], ["Ti", 0.9668, 0.2651, 0.8904], ["Ba", 0.2846, 0.5117, 0.6667]]}, "definitions": "The barrier for holes is the channel's valence edge less the insulator's, and that for electrons is the insulator's conduction edge less the channel's. By our own rule, the glass's valence edge passes over one filled level for every 20 anions, which in oxides usually puts it 0.2 to 0.7 eV under the highest, and with nitrogen can put it further. Its conduction edge passes over up to as many empty levels that are spread over fewer than ten atoms.", "run_times": ["r²SCAN and HSE06 on the channel's crystal (4 atoms): 11 s on 16 vCPUs (Intel Xeon).", "melt, quench and vibrations of the glass with PET-MAD, 6 runs (97 atoms): 1,449 to 1,665 s each on 4 vCPUs (AMD EPYC).", "r²SCAN relaxation of the glass in the DFT code, 6 runs (97 atoms): 287 to 1,271 s each on 16 vCPUs (Intel Xeon).", "levels of the glass in the DFT code, once with HSE06 and twice with dielectric-dependent PBE0, 6 runs (97 atoms): 453 to 743 s each on 16 vCPUs (Intel Xeon).", "melt and quench of the insulator on the channel with PET-MAD, 10 runs (281 atoms): 1,056 to 3,447 s each on 16 vCPUs (AMD EPYC).", "r²SCAN relaxation of the stack in the DFT code, 10 runs (371 atoms): 430 to 963 s each on 16 vCPUs (Intel Xeon)."]}